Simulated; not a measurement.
{"formula": "La3Ir2Ge4", "space_group": "C2/m", "property": "Mössbauer parameters", "of": {"nucleus": "193Ir"}, "method": {"name": "r²SCAN", "program": "dft", "known_error": "These runs use's own PAW data, which differ from the ground state's."}, "notes": ["Spin–orbit coupling is left out, which can move the gradients at and beside Ir. In our tests it moved some heavy elements' by next to nothing, and Bi's in Bi₂Se₃ by over half."], "values": {"sites": {"Ir": {"isomer_shift_mm_per_s": -0.19, "quadrupole_splitting_mm_per_s": 1.9, "Vzz_1e21_V_per_m2": 11.8, "asymmetry": 0.49, "Vzz_axis": "towards a neighbouring Ge"}}}, "structure": {"cell": {"a": 11.626, "b": 4.338, "c": 8.473, "beta": 109.66}, "sites": [["La", "2a", 0, 0, 0], ["La", "4i", 0.3869, 0, 0.3099], ["Ir", "4i", 0.3017, 0, 0.6362], ["Ge", "4i", 0.1073, 0, 0.3929], ["Ge", "4i", 0.2886, 0, 0.9234]], "relaxed_in": "r²SCAN", "starting_structure": "a calculated one from the Alexandria database"}, "ground_state": {"method": "r²SCAN", "program": "dft", "energy_above_hull_meV_per_atom": 34, "magnetic_order": "none"}, "notes_on_the_results": {"notes": ["The parameters are for atoms at rest. Velocities are for the γ ray of 73 keV. The splitting has the sign of eQVzz, for the ground level's tabulated quadrupole moment Q of +751 mb (Stone, IAEA, INDC(NDS)-0833, 2021).", "By Löwdin's projections in the DFT code, Ir's d orbitals hold 8.05 electrons, and dxy + dx²−y² − (dxz + dyz)/2 − dz² is +0.09, with z along the axis of Vzz. These counts move charge from anions to cations, so they compare only between sites with like neighbours, and to about 0.03 electron. A positive imbalance makes Vzz more positive, but uneven p orbitals, which aren't counted, often outweigh it.", "The isomer shift is against Ir metal, from the density at the nucleus by a straight line that is fitted to the measured shifts of 7 sites. So few sites make the known error itself unsure, and five of them are complex ions, which we calculated in salts of our own choice.", "The remaining notes are on the crystal's structure and ground state.", "Another structure of this formula, one from Alexandria in space group C2/m too but with its atoms arranged differently, lies 18 meV per atom below the crystal."]}, "run_times": {"this_property": ["r²SCAN single point with electric field gradients (9 atoms, 2,160 k-points): 66 s on 16 vCPUs (Intel Xeon).", "r²SCAN single point with electric field gradients on a coarser k-mesh as a check (9 atoms, 972 k-points): 3.3 min on 4 vCPUs (Intel Xeon).", "r²SCAN single point (9 atoms, 480 k-points): 19 s on 16 vCPUs (AMD EPYC).", "Together these used 36 vCPU-minutes."]}}